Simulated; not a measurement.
{"formula": "Mn2Pd3Au2", "space_group": "C2/m", "property": "magnetic ground state among collinear orders", "method": {"name": "r²SCAN", "program": "dft", "known_error": "On metals of V to Ni other than oxides and halides in our tests, it told rightly whether a magnet has a net moment or is an antiferromagnet in 82 of 96, made strong magnets' net moments 14% too large on average, and gave moments to 13 of 22 that have no magnetic order. Its competing phases and elements may have used any of our builds. Put on one zero, their energies agreed within 0.13 meV per atom in nine of ten, but about one magnetic run in fifty ended in another state."}, "notes": ["The moments are spins alone, and a site's is that within a sphere whose radius is about 0.4 of its atom's shortest bond.", "A label such as Pd1 counts that element's sites, in the structure's order.", "The values with spin–orbit coupling rest on a further run, with no atom moved and the spins started along c. All the others leave it out.", "Plain r²SCAN's moments in the antiferromagnetic metals that we tested were about right where the measured ones are large, but 1 to 2 μB too high where those are about 2 μB or less. Plain r²SCAN also gives moments, small or large, to many metals that have no magnetic order."], "caution": "Some of these results are doubtful; see the notes after them.", "values": {"magnetic_order": "antiferromagnetic", "kind_of_order_is_decided_in_this_method": true, "net_moment_μB_per_formula_unit": 0.0, "site_moments_μB": {"Mn": [4.2, -4.2], "Pd1": [0.17, -0.17]}, "with_spin_orbit": {"sizes_of_spin_moments_μB": {"Mn": 4.19, "Pd": {"from": 0.01, "to": 0.17}}}, "without_it_on_the_same_k_points": {"sizes_of_spin_moments_μB": {"Mn": 4.2, "Pd": {"from": 0.01, "to": 0.17}}}, "list_of_orders": [{"order": "the ground state's order (spins opposed in all of the Mn–Mn pairs at 3.10 Å, none at 3.81 Å and all at 4.68 Å)", "energy_meV_per_magnetic_atom": -52}, {"order": "spins opposed in none of the Mn–Mn pairs at 3.10 Å, none at 3.81 Å and all at 4.68 Å", "energy_meV_per_magnetic_atom": -42}, {"order": "spins opposed in all of the Mn–Mn pairs at 3.10 Å, none at 3.81 Å and none at 4.68 Å", "energy_meV_per_magnetic_atom": -31}, {"order": "spins opposed in none of the Mn–Mn pairs at 3.10 Å, all at 3.81 Å and all at 4.68 Å", "energy_meV_per_magnetic_atom": -5.2}, {"order": "parallel spins", "energy_meV_per_magnetic_atom": 0}]}, "structure": {"cell": {"a": 8.955, "b": 3.894, "c": 6.354, "beta": 98.26}, "sites": [["Mn", "4i", 0.4244, 0, 0.2649], ["Pd", "2a", 0, 0, 0], ["Pd", "4i", 0.2817, 0, 0.8558], ["Au", "4i", 0.1378, 0, 0.4245]], "relaxed_in": "r²SCAN", "starting_structure": "a calculated one from the Alexandria database"}, "ground_state": {"method": "r²SCAN", "program": "dft", "energy_above_hull_meV_per_atom": 54}, "notes_on_the_results": {"notes": ["By their coarse meshes of k-points, the list's energies can be several meV off.", "Spins are opposed in all of the Mn–Mn pairs at 3.10 Å and in none at 3.80 Å.", "This is the lowest state found from 12 collinear starts. The list's distances and energies, per Mn, are from rougher runs with fewer k-points, on the structure relaxed from parallel spins. With the two compared states relaxed and with the full k-points, this state lies 51 meV per Mn below parallel spins. The list leaves out further states, from −2.7 up."]}}